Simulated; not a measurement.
{"formula": "MgNiIr2", "space_group": "C2/m", "property": "magnetic ordering temperature, exchange couplings and magnons", "method": {"name": "r²SCAN linear response, with a classical Monte Carlo", "program": "The DFT code and UppASD 6.0.2"}, "notes": ["The spins are turned slightly, with all the electrons free to relax, and the energy is mapped on E = −Σ J e·e over pairs of unit vectors, so a positive J favours parallel spins.", "The Curie–Weiss temperature is much rougher than an ordering temperature, and can have the wrong sign where couplings compete.", "A coupling's neighbours are the number of such pairs that an atom of its first site has, on average.", "The values leave out spin–orbit coupling.", "The remaining notes are on the crystal's structure and ground state.", "r²SCAN can give a metal moments that are too large, or that the real one lacks, and can choose the wrong order."], "caution": "Some of these results are doubtful; see the notes after them.", "values": {"curie_temperature_K": 274, "mean_field_temperature_K": 367, "curie_weiss_temperature_K": 367, "model_keeps_the_order": true, "magnon_bandwidth_meV": 270, "spin_wave_stiffness_meV_Å2": 539, "exchange_stiffness_pJ_per_m": 4.2, "mean_spins_with_what_they_induce_μB": {"Ni": 1.07}, "chief_couplings": [{"pair": "Ni–Ni", "distance_Å": 2.73, "neighbours": 2, "J_meV": 7.0}, {"pair": "Ni–Ni", "distance_Å": 4.58, "neighbours": 4, "J_meV": 15.0}, {"pair": "Ni–Ni", "distance_Å": 4.71, "neighbours": 2, "J_meV": -2.1}, {"pair": "Ni–Ni", "distance_Å": 5.44, "neighbours": 4, "J_meV": 2.0}, {"pair": "Ni–Ni", "distance_Å": 5.46, "neighbours": 2, "J_meV": 1.9}, {"pair": "Ni–Ni", "distance_Å": 9.17, "neighbours": 4, "J_meV": 1.6}]}, "structure": {"cell": {"a": 8.751, "b": 2.731, "c": 4.709, "beta": 100.98}, "sites": [["Mg", "2a", 0, 0, 0], ["Ni", "2d", 0, 0.5, 0.5], ["Ir", "4i", 0.2424, 0, 0.7354]], "relaxed_in": "r²SCAN", "starting_structure": "a calculated one from the Alexandria database"}, "ground_state": {"method": "r²SCAN", "program": "dft", "energy_above_hull_meV_per_atom": 108, "magnetic_order": "ferromagnetic", "kind_of_order_is_decided_in_this_method": false}, "notes_on_the_results": {"notes": ["In this calculation it is a metal. The moment on Ir (0.20 μB) counts as induced, and not as a spin. Induced moments are by Hirshfeld's partitioning.", "All of one atom's couplings add up to: Ni +94.9 meV. The model fades them out between 12 and 24 Å, and each sum is of the faded ones, though the chief couplings are given whole.", "In the model this order is stable against every small turn, so no spiral, canting or other order lies lower.", "Moments this small change their size as they turn, which the model leaves out, so the temperatures may be wrong by a factor of two or more.", "The magnons are from linear spin-wave theory without anisotropy. Their stiffness is the geometric mean of three principal values that run from 190 to 1900 meV Å². The higher magnons would be broadened by the electrons' spin flips. The model holds these small moments at a fixed size, so its magnons may be far off.", "The response is on a k-mesh of 1,800 points, with a smearing of 0.1 eV.", "A metal's distant couplings converge slowly. In our test on 142 metals of up to 16 atoms, by the force theorem, a k-mesh 1.5 times as fine, with the couplings faded out by 36 Å, changed the mean-field temperature by a median 1%. It changed those stiffnesses and magnon speeds that we would give as values by a median 3%, and one in ten by over 14%, and it reversed the order's stability against small turns in 9 of the metals.", "The remaining notes are on the crystal's structure and ground state.", "The magnetic order is undecided, since the lowest states are too close to rank with confidence."]}, "run_times": {"this_property": ["r²SCAN single point (4 atoms, 270 k-points, spin-polarised, light settings): 5 s on 4 vCPUs (AMD EPYC).", "r²SCAN single point with exchange couplings (4 atoms, 1,800 k-points, spin-polarised): 4.8 min on 8 vCPUs (Intel Xeon).", "UppASD, classical Heisenberg Monte Carlo temperature scan with the model's ground state and spin waves (1 spin and 526 couplings per cell, supercells of some thousands of spins): 7.3 min on 2 vCPUs (Intel Xeon).", "Together these used 54 vCPU-minutes."]}}